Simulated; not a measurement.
{"formula": "MnGeOS", "space_group": "P4/nmm", "property": "Bader charges", "method": {"name": "r²SCAN, with Bader's analysis of the density", "program": "our DFT code", "known_error": "In our tests on over 100 crystals, our DFT code's and VASP's mean charges of an element differed by 0.01 e in the median, and by about 0.3 e at most, in perchlorates, where our DFT code's match a calculation with all the electrons."}, "notes": ["A Bader charge is not an oxidation state: in a salt it's usually smaller, and in an alloy it also counts how the atoms share the space.", "Our own script averages the atoms' charges, and gives any maximum of the density on a bond between two like atoms of a non-metal or metalloid to those atoms.", "Electrons between the atoms, as in an electride, count as an atom's unless the density has a maximum there.", "The remaining notes are on the crystal's structure and ground state.", "Without a U, r²SCAN can turn an insulating sulfide or selenide with moments into a metal, as r²SCAN did GaV₄S₈ in our tests, though most such metals had no gap in HSE06 either.", "r²SCAN can give a metal moments that are too large, or that the real one lacks, and can choose the wrong order."], "values": {"mean_charges_e": {"Mn": 1.5, "Ge": 0.79, "O": -1.34, "S": -0.95}, "mean_basin_volumes_Å3": {"Mn": 10.1, "Ge": 18.7, "O": 13.1, "S": 23.6}}, "structure": {"origin_choice": 2, "cell": {"a": 3.991, "c": 8.235}, "sites": [["Mn", "2c", 0.25, 0.25, 0.0426], ["Ge", "2c", 0.25, 0.25, 0.6485], ["O", "2a", 0.75, 0.25, 0], ["S", "2c", 0.25, 0.25, 0.3604]], "relaxed_in": "r²SCAN", "starting_structure": "a calculated one from the Open Quantum Materials Database"}, "ground_state": {"method": "r²SCAN", "program": "our DFT code", "energy_above_hull_meV_per_atom": 304, "magnetic_order": "antiferromagnetic"}, "notes_on_the_results": {"notes": ["The remaining notes are on the crystal's structure and ground state.", "Another structure of this formula, one from OQMD in space group Pca2_1, lies 146 meV per atom below the crystal."]}, "run_times": {"this_property": ["Our DFT code, r²SCAN single point with Bader charges (16 atoms, 324 k-points, spin-polarised): 23 s on 16 vCPUs (AMD EPYC)."]}}